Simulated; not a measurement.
{"series": "Core levels after adsorption of MoO2Cl2 on the bare (100) faces of group IV", "what_changes": "the crystal", "about": "These values are gathered from the members' own records, and the series may have further members that aren't given here. A pair of members is compared in the methods that have both. The methods disagree on it if two put it in opposite orders, each by more than any stated margin, and it's otherwise too close to tell if one is within that margin. Signs are counted likewise. A percentage is null where the mean size is within the margin. Agreement between methods doesn't show that they're right.", "quantities": [{"quantity": "Mo 3d5/2 binding energy from the clean face's vacuum level, in eV", "methods_and_checks": ["Plane-wave PAW DFT in VASP 6.6.1, as the difference of total energies with and without a core hole, corrected on a surface for the hole's periodic images. Each functional takes the same structure, which r²SCAN+rVV10 in our DFT code relaxed, mostly from a learned potential's proposal. Each element's binding energies are tied to one measured line, so the functionals' agreement on their size shows little, and it's their changes between members that test them. The runs have a frozen core, and on our test molecules r²SCAN's 2p shifts of Al, Si, P and S were on average 6 to 7% larger than all-electron PySCF's, by up to 0.6 eV, and some metals' were off by as large a share or more. A small shift whose initial- and final-state parts nearly cancel can be off by a larger one. A member with unlike atoms of an element gives the sort that its note names. Unless the quantity names an element, that atom can be of another element from one member to the next, as the one that binds comes first. Outside metals each face has its own zero, its vacuum level, so a change of binding energy between faces includes that of their potentials, and spectra wouldn't show it as it stands. Members can differ in their site and coverage, and their own records have the known errors."], "members": [{"member": "bare diamond(100), with symmetric dimers (2×1)", "note": "3d5/2 of Mo in MoO2Cl2, bonded to 2 O and 2 Cl, and to 2 C of the surface; its own record has a doubt; its sort is unchecked against measurements. Its energy was slow to settle, probably as electrons drifted into a level that the hole pulls down, so every functional's value may include some or all of that transfer.", "HSE06": 236.94, "PBEsol": 236.02}, {"member": "bare Si(100), with buckled dimers (p(2×2))", "note": "3d5/2 of Mo in MoO2Cl2, bonded to 2 O and 2 Cl; its own record has a doubt; its sort is unchecked against measurements. Its energy was slow to settle, probably as electrons drifted into a level that the hole pulls down, so every functional's value may include some or all of that transfer.", "r²SCAN": 235.04, "HSE06": 235.0, "PBEsol": 234.75}, {"member": "bare Si₀.₅Ge₀.₅(100), with buckled dimers (p(2×2))", "note": "3d5/2 of Mo in MoO2Cl2, bonded to 2 O and 2 Cl, and to Ge of the surface; its own record has a doubt; its sort is unchecked against measurements. Its energy was slow to settle, probably as electrons drifted into a level that the hole pulls down, so every functional's value may include some or all of that transfer.", "r²SCAN": 235.45, "HSE06": 235.99, "PBEsol": 235.02}, {"member": "bare Ge(100), with buckled dimers (p(2×2))", "note": "3d5/2 of Mo in MoO2Cl2, bonded to 2 O and 2 Cl, and to Ge of the surface; its own record has a doubt; its sort is unchecked against measurements. Its energy was slow to settle, probably as electrons drifted into a level that the hole pulls down, so every functional's value may include some or all of that transfer.", "r²SCAN": 235.4, "HSE06": 235.91, "PBEsol": 235.03}]}, {"quantity": "shift from free MoO2Cl2's Mo bonded to 2 O and 2 Cl, in eV", "methods_and_checks": ["Plane-wave PAW DFT in VASP 6.6.1, as the difference of total energies with and without a core hole, corrected on a surface for the hole's periodic images. Each functional takes the same structure, which r²SCAN+rVV10 in our DFT code relaxed, mostly from a learned potential's proposal. Each element's binding energies are tied to one measured line, so the functionals' agreement on their size shows little, and it's their changes between members that test them. The runs have a frozen core, and on our test molecules r²SCAN's 2p shifts of Al, Si, P and S were on average 6 to 7% larger than all-electron PySCF's, by up to 0.6 eV, and some metals' were off by as large a share or more. A small shift whose initial- and final-state parts nearly cancel can be off by a larger one. A member with unlike atoms of an element gives the sort that its note names. Unless the quantity names an element, that atom can be of another element from one member to the next, as the one that binds comes first. Outside metals each face has its own zero, its vacuum level, so a change of binding energy between faces includes that of their potentials, and spectra wouldn't show it as it stands. Members can differ in their site and coverage, and their own records have the known errors."], "members": [{"member": "bare diamond(100), with symmetric dimers (2×1)", "note": "3d5/2 of Mo in MoO2Cl2, bonded to 2 O and 2 Cl, and to 2 C of the surface; counted from free MoO2Cl2's Mo bonded to 2 O and 2 Cl; its own record has a doubt; its sort is unchecked against measurements. Its energy was slow to settle, probably as electrons drifted into a level that the hole pulls down, so every functional's value may include some or all of that transfer.", "r²SCAN": -3.33, "HSE06": -3.33, "PBEsol": -3.12}, {"member": "bare Si(100), with buckled dimers (p(2×2))", "note": "3d5/2 of Mo in MoO2Cl2, bonded to 2 O and 2 Cl; counted from free MoO2Cl2's Mo bonded to 2 O and 2 Cl; its own record has a doubt; its sort is unchecked against measurements. Its energy was slow to settle, probably as electrons drifted into a level that the hole pulls down, so every functional's value may include some or all of that transfer.", "r²SCAN": -4.58, "HSE06": -5.27, "PBEsol": -4.39}, {"member": "bare Si₀.₅Ge₀.₅(100), with buckled dimers (p(2×2))", "note": "3d5/2 of Mo in MoO2Cl2, bonded to 2 O and 2 Cl, and to Ge of the surface; counted from free MoO2Cl2's Mo bonded to 2 O and 2 Cl; its own record has a doubt; its sort is unchecked against measurements. Its energy was slow to settle, probably as electrons drifted into a level that the hole pulls down, so every functional's value may include some or all of that transfer.", "r²SCAN": -4.16, "HSE06": -4.29, "PBEsol": -4.12}, {"member": "bare Ge(100), with buckled dimers (p(2×2))", "note": "3d5/2 of Mo in MoO2Cl2, bonded to 2 O and 2 Cl, and to Ge of the surface; counted from free MoO2Cl2's Mo bonded to 2 O and 2 Cl; its own record has a doubt; its sort is unchecked against measurements. Its energy was slow to settle, probably as electrons drifted into a level that the hole pulls down, so every functional's value may include some or all of that transfer.", "r²SCAN": -4.22, "HSE06": -4.36, "PBEsol": -4.12}], "agreement": {"margin": 0.1, "all methods": {"on_each_member's_sign": {"agree": 4, "disagree": 0}, "on_each_pair's_order": {"agree": 5, "disagree": 0, "too_close_to_tell": 1}}, "HSE06 against r²SCAN": {"on_each_member's_sign": {"agree": 4, "disagree": 0}, "on_each_pair's_order": {"agree": 5, "disagree": 0, "too_close_to_tell": 1}, "mean_difference": -0.24, "mean_absolute_difference_as_percent_of_the_mean_size": 5.9, "mean_absolute_difference_in_changes_between_members_as_percent_of_their_mean_size": 54.6}, "PBEsol against r²SCAN": {"on_each_member's_sign": {"agree": 4, "disagree": 0}, "on_each_pair's_order": {"agree": 5, "disagree": 0, "too_close_to_tell": 1}, "mean_difference": 0.135, "mean_absolute_difference_as_percent_of_the_mean_size": 3.3, "mean_absolute_difference_in_changes_between_members_as_percent_of_their_mean_size": 15.7}}}, {"quantity": "Cl 2p3/2 binding energy from the clean face's vacuum level, in eV", "methods_and_checks": ["Plane-wave PAW DFT in VASP 6.6.1, as the difference of total energies with and without a core hole, corrected on a surface for the hole's periodic images. Each functional takes the same structure, which r²SCAN+rVV10 in our DFT code relaxed, mostly from a learned potential's proposal. Each element's binding energies are tied to one measured line, so the functionals' agreement on their size shows little, and it's their changes between members that test them. The runs have a frozen core, and on our test molecules r²SCAN's 2p shifts of Al, Si, P and S were on average 6 to 7% larger than all-electron PySCF's, by up to 0.6 eV, and some metals' were off by as large a share or more. A small shift whose initial- and final-state parts nearly cancel can be off by a larger one. A member with unlike atoms of an element gives the sort that its note names. Unless the quantity names an element, that atom can be of another element from one member to the next, as the one that binds comes first. Outside metals each face has its own zero, its vacuum level, so a change of binding energy between faces includes that of their potentials, and spectra wouldn't show it as it stands. Members can differ in their site and coverage, and their own records have the known errors."], "members": [{"member": "bare diamond(100), with symmetric dimers (2×1)", "note": "2p3/2 of Cl in MoO2Cl2, bonded to Mo, and to C of the surface; its own record has a doubt; its sort is unchecked against measurements", "r²SCAN": 205.59, "HSE06": 205.65, "PBEsol": 205.6}, {"member": "bare Si(100), with buckled dimers (p(2×2))", "note": "2p3/2 of Cl in MoO2Cl2, bonded to Mo, and to Si of the surface; its sort is unchecked against measurements", "r²SCAN": 204.8, "HSE06": 204.85, "PBEsol": 204.62}, {"member": "bare Si₀.₅Ge₀.₅(100), with buckled dimers (p(2×2))", "note": "2p3/2 of Cl in MoO2Cl2, bonded to Mo, and to Si of the surface; its own record has a doubt; its sort is unchecked against measurements. Its energy was slow to settle, probably as electrons drifted into a level that the hole pulls down, so every functional's value may include some or all of that transfer.", "r²SCAN": 204.54, "HSE06": 204.55, "PBEsol": 204.44}, {"member": "bare Ge(100), with buckled dimers (p(2×2))", "note": "2p3/2 of Cl in MoO2Cl2, bonded to Mo, and to Ge of the surface; its sort is unchecked against measurements", "r²SCAN": 203.84, "HSE06": 203.83, "PBEsol": 203.81}], "agreement": {"margin": 0.1, "all methods": {"on_each_member's_sign": {"agree": 4, "disagree": 0}, "on_each_pair's_order": {"agree": 6, "disagree": 0}}, "HSE06 against r²SCAN": {"on_each_member's_sign": {"agree": 4, "disagree": 0}, "on_each_pair's_order": {"agree": 6, "disagree": 0}, "mean_difference": 0.0275, "mean_absolute_difference_as_percent_of_the_mean_size": 0.0, "mean_absolute_difference_in_changes_between_members_as_percent_of_their_mean_size": 4.5}, "PBEsol against r²SCAN": {"on_each_member's_sign": {"agree": 4, "disagree": 0}, "on_each_pair's_order": {"agree": 6, "disagree": 0}, "mean_difference": -0.075, "mean_absolute_difference_as_percent_of_the_mean_size": 0.0, "mean_absolute_difference_in_changes_between_members_as_percent_of_their_mean_size": 11.6}}}, {"quantity": "shift from free MoO2Cl2's Cl bonded to Mo, in eV", "methods_and_checks": ["Plane-wave PAW DFT in VASP 6.6.1, as the difference of total energies with and without a core hole, corrected on a surface for the hole's periodic images. Each functional takes the same structure, which r²SCAN+rVV10 in our DFT code relaxed, mostly from a learned potential's proposal. Each element's binding energies are tied to one measured line, so the functionals' agreement on their size shows little, and it's their changes between members that test them. The runs have a frozen core, and on our test molecules r²SCAN's 2p shifts of Al, Si, P and S were on average 6 to 7% larger than all-electron PySCF's, by up to 0.6 eV, and some metals' were off by as large a share or more. A small shift whose initial- and final-state parts nearly cancel can be off by a larger one. A member with unlike atoms of an element gives the sort that its note names. Unless the quantity names an element, that atom can be of another element from one member to the next, as the one that binds comes first. Outside metals each face has its own zero, its vacuum level, so a change of binding energy between faces includes that of their potentials, and spectra wouldn't show it as it stands. Members can differ in their site and coverage, and their own records have the known errors."], "members": [{"member": "bare diamond(100), with symmetric dimers (2×1)", "note": "2p3/2 of Cl in MoO2Cl2, bonded to Mo, and to C of the surface; counted from free MoO2Cl2's Cl bonded to Mo; its own record has a doubt; its sort is unchecked against measurements", "r²SCAN": -0.95, "HSE06": -0.94, "PBEsol": -0.97}, {"member": "bare Si(100), with buckled dimers (p(2×2))", "note": "2p3/2 of Cl in MoO2Cl2, bonded to Mo, and to Si of the surface; counted from free MoO2Cl2's Cl bonded to Mo; its sort is unchecked against measurements", "r²SCAN": -1.75, "HSE06": -1.74, "PBEsol": -1.95}, {"member": "bare Si₀.₅Ge₀.₅(100), with buckled dimers (p(2×2))", "note": "2p3/2 of Cl in MoO2Cl2, bonded to Mo, and to Si of the surface; counted from free MoO2Cl2's Cl bonded to Mo; its own record has a doubt; its sort is unchecked against measurements. Its energy was slow to settle, probably as electrons drifted into a level that the hole pulls down, so every functional's value may include some or all of that transfer.", "r²SCAN": -2.01, "HSE06": -2.04, "PBEsol": -2.13}, {"member": "bare Ge(100), with buckled dimers (p(2×2))", "note": "2p3/2 of Cl in MoO2Cl2, bonded to Mo, and to Ge of the surface; counted from free MoO2Cl2's Cl bonded to Mo; its sort is unchecked against measurements", "r²SCAN": -2.71, "HSE06": -2.76, "PBEsol": -2.76}], "agreement": {"margin": 0.1, "all methods": {"on_each_member's_sign": {"agree": 4, "disagree": 0}, "on_each_pair's_order": {"agree": 6, "disagree": 0}}, "HSE06 against r²SCAN": {"on_each_member's_sign": {"agree": 4, "disagree": 0}, "on_each_pair's_order": {"agree": 6, "disagree": 0}, "mean_difference": -0.015, "mean_absolute_difference_as_percent_of_the_mean_size": 1.3, "mean_absolute_difference_in_changes_between_members_as_percent_of_their_mean_size": 4.0}, "PBEsol against r²SCAN": {"on_each_member's_sign": {"agree": 4, "disagree": 0}, "on_each_pair's_order": {"agree": 6, "disagree": 0}, "mean_difference": -0.0975, "mean_absolute_difference_as_percent_of_the_mean_size": 5.3, "mean_absolute_difference_in_changes_between_members_as_percent_of_their_mean_size": 11.0}}}, {"quantity": "O 1s binding energy from the clean face's vacuum level, in eV", "methods_and_checks": ["Plane-wave PAW DFT in VASP 6.6.1, as the difference of total energies with and without a core hole, corrected on a surface for the hole's periodic images. Each functional takes the same structure, which r²SCAN+rVV10 in our DFT code relaxed, mostly from a learned potential's proposal. Each element's binding energies are tied to one measured line, so the functionals' agreement on their size shows little, and it's their changes between members that test them. The runs have a frozen core, and on our test molecules r²SCAN's 2p shifts of Al, Si, P and S were on average 6 to 7% larger than all-electron PySCF's, by up to 0.6 eV, and some metals' were off by as large a share or more. A small shift whose initial- and final-state parts nearly cancel can be off by a larger one. A member with unlike atoms of an element gives the sort that its note names. Unless the quantity names an element, that atom can be of another element from one member to the next, as the one that binds comes first. Outside metals each face has its own zero, its vacuum level, so a change of binding energy between faces includes that of their potentials, and spectra wouldn't show it as it stands. Members can differ in their site and coverage, and their own records have the known errors."], "members": [{"member": "bare diamond(100), with symmetric dimers (2×1)", "note": "1s of O in MoO2Cl2, bonded to Mo, and to C of the surface; its own record has a doubt; its sort is unchecked against measurements", "r²SCAN": 536.99, "HSE06": 536.97, "PBEsol": 537.09}, {"member": "bare Si(100), with buckled dimers (p(2×2))", "note": "1s of O in MoO2Cl2, bonded to Mo, and to Si of the surface; the mean of 1 at 536.22 and 1 at 536.26 in r²SCAN; its own record has a doubt; its sort is unchecked against measurements. At least one line's energy was slow to settle, probably as electrons drifted into a level that the hole pulls down, so every functional's value may include some or all of that transfer.", "HSE06": 536.14, "PBEsol": 536.3}, {"member": "bare Si₀.₅Ge₀.₅(100), with buckled dimers (p(2×2))", "note": "1s of O in MoO2Cl2, bonded to Mo, and to Si of the surface; its own record has a doubt; its sort is unchecked against measurements. Its energy was slow to settle, probably as electrons drifted into a level that the hole pulls down, so every functional's value may include some or all of that transfer.", "r²SCAN": 536.05, "HSE06": 536.01, "PBEsol": 536.05}, {"member": "bare Ge(100), with buckled dimers (p(2×2))", "note": "1s of O in MoO2Cl2, bonded to Mo, and to Ge of the surface; its own record has a doubt; its sort is unchecked against measurements. Its energy was slow to settle, probably as electrons drifted into a level that the hole pulls down, so every functional's value may include some or all of that transfer.", "r²SCAN": 535.6, "HSE06": 535.53, "PBEsol": 535.72}]}, {"quantity": "shift from free MoO2Cl2's O bonded to Mo, in eV", "methods_and_checks": ["Plane-wave PAW DFT in VASP 6.6.1, as the difference of total energies with and without a core hole, corrected on a surface for the hole's periodic images. Each functional takes the same structure, which r²SCAN+rVV10 in our DFT code relaxed, mostly from a learned potential's proposal. Each element's binding energies are tied to one measured line, so the functionals' agreement on their size shows little, and it's their changes between members that test them. The runs have a frozen core, and on our test molecules r²SCAN's 2p shifts of Al, Si, P and S were on average 6 to 7% larger than all-electron PySCF's, by up to 0.6 eV, and some metals' were off by as large a share or more. A small shift whose initial- and final-state parts nearly cancel can be off by a larger one. A member with unlike atoms of an element gives the sort that its note names. Unless the quantity names an element, that atom can be of another element from one member to the next, as the one that binds comes first. Outside metals each face has its own zero, its vacuum level, so a change of binding energy between faces includes that of their potentials, and spectra wouldn't show it as it stands. Members can differ in their site and coverage, and their own records have the known errors."], "members": [{"member": "bare diamond(100), with symmetric dimers (2×1)", "note": "1s of O in MoO2Cl2, bonded to Mo, and to C of the surface; counted from free MoO2Cl2's O bonded to Mo; its own record has a doubt; its sort is unchecked against measurements", "r²SCAN": -1.4, "HSE06": -1.47, "PBEsol": -1.37}, {"member": "bare Si(100), with buckled dimers (p(2×2))", "note": "1s of O in MoO2Cl2, bonded to Mo, and to Si of the surface; the mean of 1 at -2.18 and 1 at -2.13 in r²SCAN; counted from free MoO2Cl2's O bonded to Mo; its own record has a doubt; its sort is unchecked against measurements. At least one line's energy was slow to settle, probably as electrons drifted into a level that the hole pulls down, so every functional's value may include some or all of that transfer.", "r²SCAN": -2.15, "HSE06": -2.3, "PBEsol": -2.17}, {"member": "bare Si₀.₅Ge₀.₅(100), with buckled dimers (p(2×2))", "note": "1s of O in MoO2Cl2, bonded to Mo, and to Si of the surface; counted from free MoO2Cl2's O bonded to Mo; its own record has a doubt; its sort is unchecked against measurements. Its energy was slow to settle, probably as electrons drifted into a level that the hole pulls down, so every functional's value may include some or all of that transfer.", "r²SCAN": -2.35, "HSE06": -2.43, "PBEsol": -2.41}, {"member": "bare Ge(100), with buckled dimers (p(2×2))", "note": "1s of O in MoO2Cl2, bonded to Mo, and to Ge of the surface; counted from free MoO2Cl2's O bonded to Mo; its own record has a doubt; its sort is unchecked against measurements. Its energy was slow to settle, probably as electrons drifted into a level that the hole pulls down, so every functional's value may include some or all of that transfer.", "r²SCAN": -2.8, "HSE06": -2.91, "PBEsol": -2.75}], "agreement": {"margin": 0.1, "all methods": {"on_each_member's_sign": {"agree": 4, "disagree": 0}, "on_each_pair's_order": {"agree": 6, "disagree": 0}}, "HSE06 against r²SCAN": {"on_each_member's_sign": {"agree": 4, "disagree": 0}, "on_each_pair's_order": {"agree": 6, "disagree": 0}, "mean_difference": -0.103, "mean_absolute_difference_as_percent_of_the_mean_size": 4.7, "mean_absolute_difference_in_changes_between_members_as_percent_of_their_mean_size": 6.1}, "PBEsol against r²SCAN": {"on_each_member's_sign": {"agree": 4, "disagree": 0}, "on_each_pair's_order": {"agree": 6, "disagree": 0}, "mean_difference": 0.0, "mean_absolute_difference_as_percent_of_the_mean_size": 1.8, "mean_absolute_difference_in_changes_between_members_as_percent_of_their_mean_size": 8.6}}}, {"quantity": "shift from the substrate's own line, of a surface atom that the species has changed, in eV", "methods_and_checks": ["Plane-wave PAW DFT in VASP 6.6.1, as the difference of total energies with and without a core hole, corrected on a surface for the hole's periodic images. Each functional takes the same structure, which r²SCAN+rVV10 in our DFT code relaxed, mostly from a learned potential's proposal. Each element's binding energies are tied to one measured line, so the functionals' agreement on their size shows little, and it's their changes between members that test them. The runs have a frozen core, and on our test molecules r²SCAN's 2p shifts of Al, Si, P and S were on average 6 to 7% larger than all-electron PySCF's, by up to 0.6 eV, and some metals' were off by as large a share or more. A small shift whose initial- and final-state parts nearly cancel can be off by a larger one. A member with unlike atoms of an element gives the sort that its note names. Unless the quantity names an element, that atom can be of another element from one member to the next, as the one that binds comes first. Outside metals each face has its own zero, its vacuum level, so a change of binding energy between faces includes that of their potentials, and spectra wouldn't show it as it stands. Members can differ in their site and coverage, and their own records have the known errors."], "members": [{"member": "bare diamond(100), with symmetric dimers (2×1)", "note": "1s of surface C bonded to 3 C, and to O of the species; its own record has a doubt; its sort is unchecked against measurements", "r²SCAN": 1.17, "HSE06": 1.26, "PBEsol": 1.11}, {"member": "bare Si(100), with buckled dimers (p(2×2))", "note": "2p3/2 of surface Si bonded to 3 Si, and to O of the species; its sort is unchecked against measurements", "r²SCAN": 0.82, "HSE06": 0.83, "PBEsol": 0.74}, {"member": "bare Si₀.₅Ge₀.₅(100), with buckled dimers (p(2×2))", "note": "2p3/2 of surface Si bonded to 3 Ge, and to O of the species; its sort is unchecked against measurements", "r²SCAN": 0.74, "HSE06": 0.76, "PBEsol": 0.68}, {"member": "bare Ge(100), with buckled dimers (p(2×2))", "note": "3d5/2 of surface Ge bonded to 3 Ge, and to O of the species; its sort is unchecked against measurements", "r²SCAN": 0.39, "HSE06": 0.44, "PBEsol": 0.35}], "agreement": {"margin": 0.1, "all methods": {"on_each_member's_sign": {"agree": 4, "disagree": 0}, "on_each_pair's_order": {"agree": 5, "disagree": 0, "too_close_to_tell": 1}}, "HSE06 against r²SCAN": {"on_each_member's_sign": {"agree": 4, "disagree": 0}, "on_each_pair's_order": {"agree": 5, "disagree": 0, "too_close_to_tell": 1}, "mean_difference": 0.0425, "mean_absolute_difference_as_percent_of_the_mean_size": 5.4, "mean_absolute_difference_in_changes_between_members_as_percent_of_their_mean_size": 11.2}, "PBEsol against r²SCAN": {"on_each_member's_sign": {"agree": 4, "disagree": 0}, "on_each_pair's_order": {"agree": 5, "disagree": 0, "too_close_to_tell": 1}, "mean_difference": -0.06, "mean_absolute_difference_as_percent_of_the_mean_size": 7.7, "mean_absolute_difference_in_changes_between_members_as_percent_of_their_mean_size": 5.0}}}]}